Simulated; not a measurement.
{"property": "hyperfine couplings of a paramagnetic defect, as ESR and ENDOR would see them", "host": "rutile TiO₂", "formula": "TiO2", "defect": "Mo on a site of Ti", "symbol": "Mo_Ti", "charge": 1, "spin_S": "1/2", "method": "Every coupling is calculated by DFT, and not measured, in the plane-wave PAW program VASP 6.6.1 (a patched build), with the tensors as in Szász, Hornos, Marsman and Gali (Phys. Rev. B 88, 075202). Each is under its method's name: the screened hybrid HSE06; DD-PBE0, an unscreened hybrid with a share of 1/ε∞ = 0.143 of exact exchange (with ε∞ from r²SCAN in our DFT code); the meta-GGA r²SCAN; or the GGA PBEsol. With less exact exchange a trapped carrier tends to spread further. The cell has 144 sites, on r²SCAN's lattice from our DFT code, with the Γ point alone, a cutoff of 400 eV and the PAW files Mo_sv_GW, O and Ti_sv. The starting structure and the spin came from an earlier search over sites, shapes and spins, in r²SCAN and HSE06 in our DFT code. HSE06 relaxed it at that spin, aiming at forces under 0.05 eV/Å. Each method was then made self-consistent at that one structure and spin, from HSE06's orbitals. The contact term includes VASP's perturbative term for the core's polarisation at Mo, O and Ti, which VASP finds with a GGA's potential in every method. The calculation is scalar-relativistic, with no spin–orbit coupling, and so has no g shift and no orbital term. It has no vibrations either. Nuclear spins, moments and abundances are from EasySpin's table, after Stone (IAEA INDC(NDS)-0658 and 0650).", "lab_check": "For transition-metal guests' own nuclei, the method missed its check against 28 measured couplings: HSE06's median error in a coupling's size was 39%, with 8 within 30%. DD-PBE0's was 39%, r²SCAN's 51% and PBEsol's 48%. Even the 16 d³ and d⁵ ions of V to Fe, which have little orbital moment, were all too small in size in HSE06, by 30 to 57%. The 5 d⁷ and d⁸ ions of Co, Ni and Cu, whose orbital term is left out, were all too large, by 15 to 216%. For nuclei other than transition-metal guests' own, the method passed its check against 73 measured couplings of 45 centres: HSE06's median error in a coupling's size was 7%, with 65 within 30%. DD-PBE0's was 7%, r²SCAN's 10% and PBEsol's 19%. HSE06's median error in 16 measured quadrupole couplings' sizes was 8%, and 58 of 71 centres had the point group of their source's model. Signs weren't checked, and many of the measured values were read from abstracts or from others' tables. Another 8 measured centres have no finished calculation. This centre was among the measured ones, and HSE06's error in size was -28% for the coupling of Mo that it puts at 143 MHz. Its source's model has the point group D2h, so this structure isn't quite the measured one.", "known_error": "In tests in HSE06 on a few centres, the largest coupling of the atom with the most spin changed by up to 7% in a cell twice as large (5 centres, in SiC, AlN, Si₃N₄ and HfO₂), by up to 3% with a higher cutoff and finer grids (9 centres), and by under 1% when relaxed further (10). In the first two of those tests, weaker couplings changed by up to 11% and 6%. All of those were at the Γ point. For five more centres in smaller cells of InGaZnO₄, In₂O₃ and ZnO, three of them at a mean-value point, the higher cutoff and finer grids changed none by over 4%. In narrower gaps the spin reaches further, and the errors are larger: for Se⁺ in Si, in PBEsol, 512 sites on a mesh changed the nearest Si's coupling by about 20%, and a weaker one by over a factor of two. Each PAW file was tested on a few small radicals or free ions, against all-electron X2C in PySCF in the same functional, with the coupling's operator by our own code. Each isotope below has VASP's error in a for the worst test with s-like spin, and for the worst with pure p or d spin, whose a comes from polarisation alone, where there was such a test. Those errors are percentages of the all-electron HSE06 value, and a positive one lies on the side away from zero. With p or d spin, much of r²SCAN's and PBEsol's difference from HSE06 in a is this error in the core's treatment, so b and the atoms' spins compare the functionals more fairly. The field gradients weren't tested in that way. Quadrupole couplings of B, Zn, Ga, Ge and In may be somewhat off. Searching 47 defects again, with three times the random moves, found a state that was over 0.1 eV lower at 5 of their 154 stable charges (3%), all in oxides.", "definitions": "Couplings are for H = S·A·I, with the state's whole spin S, and include the sign of the isotope's magnetic moment. The isotropic part a is the contact term. The axial part b is half of the dipolar principal value of largest size, so an axial tensor has a + 2b along its axis and a − b across it. At g = 2, 28.0 MHz splits a line by 1 mT. Vzz is the electric field gradient's principal value of largest size, and η is |Vxx − Vyy|/|Vzz|. In the methods other than HSE06, b and Vzz are from the principal values whose axes lie nearest to HSE06's. An atom's spin is the net spin, in electrons, of all the space that is nearer to it than to any other atom, so a vacancy's is shared among its neighbours. The parts by angular momentum are those within its PAW sphere, which misses much of a diffuse orbital and can take in some of a neighbour's. Places are in Å from the defect's middle. They and the axes are in the Cartesian frame of the primitive cell below. A small v is a vacancy.", "notes": ["Spin lies in the d shell of Mo. Except in high-spin d⁵ and octahedral d³, the missing orbital term can change its couplings by up to a factor of three, or even their sign."], "structure_in_HSE06": {"in_words": "One Mo lies on a 6-fold site of Ti, with 6 O at 1.79 to 2.09 Å.", "atoms_as_element_x_y_z_spin": ["Mo 0.00 0.00 0.00 0.79", "O 1.28 -1.25 0.00 -0.02", "O -1.00 -0.79 -1.50 0.04", "O -1.00 -0.79 1.50 0.04", "O 0.80 1.01 -1.50 0.04", "O 0.81 1.01 1.50 0.04", "O -1.46 1.48 0.00 0.00"]}, "spin_on_all_atoms_by_element": {"HSE06": {"Mo": 0.79, "O": 0.13, "Ti": 0.08}, "DD-PBE0": {"Mo": 0.75, "O": 0.14, "Ti": 0.11}, "r²SCAN": {"Mo": 0.73, "O": 0.12, "Ti": 0.14}, "PBEsol": {"Mo": 0.61, "O": 0.14, "Ti": 0.24}}, "isotopes": {"⁹⁵Mo": {"I": "5/2", "γ/2π_MHz/T": -2.788, "Q_barn": -0.022, "natural_abundance_percent": 15.92, "tests_on_radicals": {"with pure d spin": {"all_electron_a_in_HSE06_MHz": 182, "VASP's_error_percent": {"HSE06": -7, "r²SCAN": -14, "PBEsol": -7}}}}, "¹⁷O": {"I": "5/2", "γ/2π_MHz/T": -5.774, "Q_barn": -0.0256, "natural_abundance_percent": 0.038, "tests_on_radicals": {"with s-like spin": {"all_electron_a_in_HSE06_MHz": -275, "VASP's_error_percent": {"HSE06": 3, "r²SCAN": 15, "PBEsol": 6}}, "with pure p spin": {"all_electron_a_in_HSE06_MHz": -58.8, "VASP's_error_percent": {"HSE06": 5, "r²SCAN": 69, "PBEsol": 19}}, "VASP's_error_in_b_in_HSE06_percent": 2}}, "⁴⁷Ti": {"I": "5/2", "γ/2π_MHz/T": -2.404, "Q_barn": 0.302, "natural_abundance_percent": 7.44, "tests_on_radicals": {"with pure d spin": {"all_electron_a_in_HSE06_MHz": 54.8, "VASP's_error_percent": {"HSE06": 21, "r²SCAN": -7}}, "with s-like spin": {"all_electron_a_in_HSE06_MHz": -40.1, "VASP's_error_percent": {"HSE06": -18, "r²SCAN": 28, "PBEsol": -20}}, "VASP's_error_in_b_in_HSE06_percent": 6}}}, "about_the_shells": "No symmetry was imposed on the runs. The approximate point group has those of the crystal's operations that keep the nearby atoms within 0.07 Å (0.2 Å in a flexible network, if its bonds match), and the main spins and their couplings within 15%, in HSE06 or on a mesh if one was run. Spins and tensors are averaged over it, since the supercell and its k-point often have less symmetry than the defect. Where they split like nuclei by more than that, the group found is too low. A shell is the nuclei of one element that lie about as far from the defect's middle and whose principal values match within about 5% of the largest, by symmetry or by chance. Its values are their mean, and its place, neighbours and axis are those of one of them. Only the defect's own atoms, those with the most spin and the most strongly coupled are given, and none that lies nearly as close to the defect's image in the next cell. The values are for one frozen structure, whose spin can be gathered on fewer atoms than ESR finds. A real centre that hops or tunnels between like distortions shows their average, and one on another of the host's sites may differ.", "approximate_point_group": "Cs", "shells": [{"nucleus": "⁹⁵Mo", "count": 1, "role": "the defect's own and the one with the most spin in HSE06", "place_Å": "0.00 0.00 0.00", "neighbours": "6 O at 1.79 to 2.09 Å", "spin_on_each_atom": {"HSE06": 0.787, "DD-PBE0": 0.749, "r²SCAN": 0.734, "PBEsol": 0.613}, "spin_in_its_sphere_in_HSE06": {"s": 0.004, "d": 0.742, "f": 0.001}, "isotropic_a_MHz": {"HSE06": 74.5, "DD-PBE0": 65.9, "r²SCAN": 66.2}, "core's_part_of_a_in_HSE06_MHz": 18.5, "axial_b_MHz": {"HSE06": 34.1, "DD-PBE0": 32.4, "r²SCAN": 29.1, "PBEsol": 26.7}, "principal_values_in_HSE06_MHz": [143, 45.8, 35.0], "axis_of_b_in_HSE06": "0.71 -0.70 0.00", "quadrupole_coupling_eQVzz/h_MHz": {"HSE06": -5.74, "DD-PBE0": -5.12, "r²SCAN": -4.56, "PBEsol": -3.32}, "η_in_HSE06": 0.42}, {"nucleus": "¹⁷O", "count": 2, "place_Å": "-1.00 -0.79 -1.50", "from_the_nearest_atom_with_the_most_spin_Å": 1.96, "neighbours": "1 Mo at 1.96 Å and 2 Ti at 1.97 to 2.01 Å", "spin_on_each_atom": {"HSE06": 0.042, "DD-PBE0": 0.043, "r²SCAN": 0.041, "PBEsol": 0.042}, "spin_in_its_sphere_in_HSE06": {"p": 0.016}, "isotropic_a_MHz": {"HSE06": 1.75, "DD-PBE0": 1.99, "r²SCAN": -2.18, "PBEsol": 2.57}, "core's_part_of_a_in_HSE06_MHz": 3.13, "axial_b_MHz": {"HSE06": -7.29, "DD-PBE0": -7.11, "r²SCAN": -6.61, "PBEsol": -6.29}, "principal_values_in_HSE06_MHz": [-12.8, 10.5, 7.54], "axis_of_b_in_HSE06": "0.61 0.56 -0.56", "quadrupole_coupling_eQVzz/h_MHz": {"HSE06": -1.73, "DD-PBE0": -1.59, "r²SCAN": -1.49, "PBEsol": -1.33}, "η_in_HSE06": 0.67}, {"nucleus": "¹⁷O", "count": 2, "place_Å": "0.80 1.01 -1.50", "from_the_nearest_atom_with_the_most_spin_Å": 1.98, "neighbours": "2 Ti at 1.95 to 2.01 Å and 1 Mo at 1.98 Å", "spin_on_each_atom": {"HSE06": 0.04, "DD-PBE0": 0.041, "r²SCAN": 0.039, "PBEsol": 0.04}, "spin_in_its_sphere_in_HSE06": {"p": 0.015}, "isotropic_a_MHz": {"HSE06": 1.95, "DD-PBE0": 2.15, "r²SCAN": -1.86, "PBEsol": 2.68}, "core's_part_of_a_in_HSE06_MHz": 2.9, "axial_b_MHz": {"HSE06": -6.7, "DD-PBE0": -6.56, "r²SCAN": -6.11, "PBEsol": -5.91}, "principal_values_in_HSE06_MHz": [-11.4, 9.89, 7.39], "axis_of_b_in_HSE06": "0.54 0.61 0.58", "quadrupole_coupling_eQVzz/h_MHz": {"HSE06": -1.82, "DD-PBE0": -1.68, "r²SCAN": -1.58, "PBEsol": -1.44}, "η_in_HSE06": 0.67}, {"nucleus": "¹⁷O", "count": 1, "place_Å": "1.28 -1.25 0.00", "from_the_nearest_atom_with_the_most_spin_Å": 1.79, "neighbours": "1 Mo at 1.79 Å and 2 Ti at 2.15 Å", "spin_on_each_atom": {"HSE06": -0.024, "DD-PBE0": -0.021, "r²SCAN": -0.024, "PBEsol": -0.014}, "spin_in_its_sphere_in_HSE06": {"s": -0.001, "p": -0.031}, "isotropic_a_MHz": {"HSE06": 5.31, "DD-PBE0": 3.94, "r²SCAN": 5.24, "PBEsol": 2.65}, "core's_part_of_a_in_HSE06_MHz": -5.23, "axial_b_MHz": {"HSE06": 2.47, "DD-PBE0": 2.18, "r²SCAN": 2.09, "PBEsol": 1.62}, "principal_values_in_HSE06_MHz": [10.2, 4.94, 0.74], "quadrupole_coupling_eQVzz/h_MHz": {"HSE06": 0.49, "DD-PBE0": 0.38, "r²SCAN": 0.33, "PBEsol": 0.11}, "η_in_HSE06": 0.72}, {"nucleus": "⁴⁷Ti", "count": 2, "place_Å": "-0.04 0.08 2.99", "from_the_nearest_atom_with_the_most_spin_Å": 2.99, "neighbours": "6 O at 1.91 to 2.02 Å", "spin_on_each_atom": {"HSE06": 0.01, "DD-PBE0": 0.015, "r²SCAN": 0.019, "PBEsol": 0.033}, "spin_in_its_sphere_in_HSE06": {"s": 0.003, "p": 0.001, "d": 0.007}, "isotropic_a_MHz": {"HSE06": -9.17, "DD-PBE0": -9.25, "r²SCAN": -9.73, "PBEsol": -8.61}, "core's_part_of_a_in_HSE06_MHz": 0.42, "axial_b_MHz": {"HSE06": 0.33, "DD-PBE0": 0.23, "r²SCAN": 0.16, "PBEsol": -0.11}, "principal_values_in_HSE06_MHz": [-9.77, -9.21, -8.51], "quadrupole_coupling_eQVzz/h_MHz": {"HSE06": -18.9, "DD-PBE0": -17.8, "r²SCAN": -17.4, "PBEsol": -14.6}, "η_in_HSE06": 0.62}, {"nucleus": "⁴⁷Ti", "count": 2, "place_Å": "-2.41 -2.22 -1.48", "from_the_nearest_atom_with_the_most_spin_Å": 3.6, "neighbours": "6 O at 1.94 to 2.01 Å", "spin_on_each_atom": {"HSE06": 0.012, "DD-PBE0": 0.015, "r²SCAN": 0.017, "PBEsol": 0.021}, "spin_in_its_sphere_in_HSE06": {"s": 0.001, "p": 0.001, "d": 0.011}, "isotropic_a_MHz": {"HSE06": -3.68, "DD-PBE0": -3.91, "r²SCAN": -4.47, "PBEsol": -4.19}, "core's_part_of_a_in_HSE06_MHz": 0.7, "axial_b_MHz": {"HSE06": -0.49, "DD-PBE0": -0.53, "r²SCAN": -0.54, "PBEsol": -0.58}, "principal_values_in_HSE06_MHz": [-4.66, -3.2, -3.18], "axis_of_b_in_HSE06": "0.70 0.70 0.14", "quadrupole_coupling_eQVzz/h_MHz": {"HSE06": -18.7, "DD-PBE0": -17.9, "r²SCAN": -17.8, "PBEsol": -16.1}, "η_in_HSE06": 0.36}, {"nucleus": "⁴⁷Ti", "count": 2, "place_Å": "2.22 2.43 1.48", "from_the_nearest_atom_with_the_most_spin_Å": 3.61, "neighbours": "6 O at 1.93 to 2.01 Å", "spin_on_each_atom": {"HSE06": 0.011, "DD-PBE0": 0.014, "r²SCAN": 0.016, "PBEsol": 0.02}, "spin_in_its_sphere_in_HSE06": {"s": 0.001, "p": 0.001, "d": 0.011}, "isotropic_a_MHz": {"HSE06": -3.41, "DD-PBE0": -3.66, "r²SCAN": -4.22, "PBEsol": -4.0}, "core's_part_of_a_in_HSE06_MHz": 0.64, "axial_b_MHz": {"HSE06": -0.44, "DD-PBE0": -0.49, "r²SCAN": -0.49, "PBEsol": -0.55}, "principal_values_in_HSE06_MHz": [-4.3, -2.97, -2.96], "axis_of_b_in_HSE06": "0.71 0.69 0.15", "quadrupole_coupling_eQVzz/h_MHz": {"HSE06": -18.7, "DD-PBE0": -17.9, "r²SCAN": -17.8, "PBEsol": -16.0}, "η_in_HSE06": 0.37}, {"nucleus": "¹⁷O", "count": 2, "place_Å": "-3.79 -3.60 -1.48", "from_the_nearest_atom_with_the_most_spin_Å": 5.44, "neighbours": "3 Ti at 1.95 Å", "spin_on_each_atom": {"HSE06": 0.0, "DD-PBE0": 0.0, "r²SCAN": 0.0, "PBEsol": 0.001}, "isotropic_a_MHz": {"HSE06": -1.94, "DD-PBE0": -2.27, "r²SCAN": -2.19, "PBEsol": -2.33}, "core's_part_of_a_in_HSE06_MHz": -0.11, "axial_b_MHz": {"HSE06": -0.04, "DD-PBE0": -0.05, "r²SCAN": -0.07, "PBEsol": -0.09}, "principal_values_in_HSE06_MHz": [-2.03, -1.92, -1.88], "quadrupole_coupling_eQVzz/h_MHz": {"HSE06": 1.66, "DD-PBE0": 1.41, "r²SCAN": 1.31, "PBEsol": 0.97}, "η_in_HSE06": 0.82}], "agreement_between_methods": {"about": "Each is against HSE06. The overlap is 1 − Σ|s − s′|/Σ(|s| + |s′|) over all atoms, and is 1 where their spins are the same. The counts and the mean are over the shells above that have a principal value of 5 MHz or more in HSE06, and the mean is of the changes' sizes, in the principal value whose axis lies nearest to that of HSE06's largest.", "DD-PBE0": {"overlap_of_the_atoms'_spins": 0.96, "shells_with_the_same_sign_of_a": "5 of 5", "same_strongest_shell": true, "mean_change_in_the_largest_principal_value_percent": 7}, "r²SCAN": {"overlap_of_the_atoms'_spins": 0.94, "shells_with_the_same_sign_of_a": "3 of 5", "same_strongest_shell": true, "mean_change_in_the_largest_principal_value_percent": 14}, "PBEsol": {"overlap_of_the_atoms'_spins": 0.83, "shells_with_the_same_sign_of_a": "5 of 5", "same_strongest_shell": true, "mean_change_in_the_largest_principal_value_percent": 26}}, "host_crystal": {"space_group": "P4_2/mnm", "primitive_cell_Å": ["0.0000 0.0000 2.9532", "4.5962 0.0000 0.0000", "0.0000 4.5962 0.0000"], "supercell_matrix": [[3, 0, 2], [-3, 2, 0], [-3, 0, 2]], "nearest_image_Å": 12.8}, "run_times": ["a rough start in PBEsol or PBEsol+U, an HSE06 relaxation, and the couplings in HSE06 and then in the three other methods, in VASP (144 atoms): 11,230 s on 16 vCPUs (AMD EPYC)."]}